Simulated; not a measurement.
{"material": "amorphous Hf₀.₆Al₀.₄O₁.₈ on InP", "family": "amorphous insulators on silicon, germanium and other cubic channels", "design": {"channel": "InP", "host": "Hf", "guest": "Al", "share": 0.4, "nitrogen": 0}, "what": "one periodic stack of amorphous Hf₀.₆Al₀.₄O₁.₈ and InP(001), with two interfaces", "formula": "Al22Hf33In48O111P40", "method": "A stack is periodic, with two abrupt interfaces on InP(001), and has no native oxide, interlayer, hydrogen or fixed charge. Both of the channel's faces end in In. The insulator has just enough extra anions to take the electrons of the faces' cut bonds. The insulator was melted and quenched between the faces by the learned potential PET-MAD, with every mass set to 25 u, under restraints that keep the channel whole, its back bonds free of anions, the anions apart and the film unpolarised. Then r²SCAN relaxed it for up to about eight steps at one k-point, with the channel's inner planes held, and lined up the two sides by the potentials at their atoms. The insulator's edges are medians over 6 cells of the glass alone, which PET-MAD quenched and r²SCAN relaxed. They are from PBE0 with 1/ε∞ of exact exchange, in one snapshot of PET-MAD's zero-point and 300 K vibrations. The channel's edges are HSE06's at r²SCAN's lattice, with the valence edge raised as spin–orbit coupling raises r²SCAN's. The code is our DFT code, but for the channel's lattice and spin–orbit shift and the glass's ε∞, which are VASP's.", "check_against_measurements": {"summary": "This method failed its check, against internal photoemission from one group on 12 channels and photoemission from seven groups on silicon. Between channels, a change in the insulator's conduction edge over the channel's valence edge was 0.68 eV off (root mean square), where 0.5 was allowed and predicting no change gives 0.70. A change of insulator was 0.69 eV off for electrons, against 0.64, and 0.87 for holes, against 0.92. Without silica, both were about twice as far off as predicting no change. Against internal photoemission, the conduction edges of insulators other than silica lay 0.5 eV too low on silicon, on average, and 0.5 eV too high on germanium. Barriers for holes were 0.7 eV too high on average, and Al₂O₃'s and HfO₂'s on silicon 0.9 to 2.3 eV too high. Nine of the alloy channels weren't compared, SiGe among them. The channel's gap, which the barrier for electrons subtracts, is unchecked, as are the density, the permittivity and the bonds.", "properties": {}}, "caveats": ["The potential feels no long-range field, and it sets where the ions near the interface end up, and so the interface's dipole. Melting eight pairs again in r²SCAN moved their mean barriers by up to 0.7 eV, and the standard errors leave that out.", "A stack has a gap if r²SCAN gives it over 0.3 eV at its one k-point. The others are averaged in, and the mean is unsound if they are the majority.", "By our own rule, a cell is partly crystallised if its cations' strongest Bragg peak is over half a perfect crystal's. Glassy ones have 0.15 to 0.4 of it, and some lie between.", "The hybrid's gaps of these glasses can miss those of real films by about 2 eV either way. Silica's is 9.9 eV against a measured 8.9 (Afanas'ev and Stesmans, 2000)."], "this_stack": {"electron_barrier_ev": 2.873, "hole_barrier_ev": 2.382, "r2scan_gap_at_one_k_point_ev": 1.875}, "mean_of_all_stacks": {"electron_barrier_ev": 2.745, "hole_barrier_ev": 2.508, "percent_with_a_gap": 100.0}, "partly_crystallised": false, "strongest_bragg_peak_of_the_cations": 0.158, "mean_atom_of_the_channel_faces": {"bonds_to_insulator_anions": 2.312, "bonds_to_insulator_cations": 0.25, "bonds_along_the_face": 0.0, "share_with_under_four_bonds": 0.062}, "largest_force_left_ev_angstrom": 0.031, "quench_ps": 13.8, "structure_from_learned_potential": {"lattice_angstrom": [[11.81, 0.0, 0.0], [0.0, 11.81, 0.0], [0.0, 0.0, 31.908]], "sites_fractional": [["In", 0.0087, 0.0029, 0.4776], ["In", 0.2553, 0.2476, 0.4621], ["In", 0.0316, 0.5162, 0.4563], ["In", 0.26, 0.7519, 0.451], ["In", 0.4997, 0.9989, 0.455], ["In", 0.7428, 0.2404, 0.4597], ["In", 0.5081, 0.53, 0.4697], ["In", 0.7655, 0.7706, 0.4659], ["P", 0.1398, 0.3753, 0.4133], ["P", 0.3823, 0.1348, 0.4151], ["P", 0.1241, 0.8888, 0.417], ["P", 0.3887, 0.6185, 0.412], ["P", 0.6248, 0.3873, 0.4227], ["P", 0.8853, 0.1242, 0.4203], ["P", 0.6417, 0.8811, 0.4149], ["P", 0.8768, 0.6266, 0.4191], ["In", 0.0024, 0.251, 0.3711], ["In", 0.2506, 0.0018, 0.3699], ["In", 0.0034, 0.7564, 0.372], ["In", 0.256, 0.5033, 0.3677], ["In", 0.5081, 0.2616, 0.3702], ["In", 0.7617, 0.009, 0.3697], ["In", 0.5089, 0.7562, 0.3702], ["In", 0.7538, 0.504, 0.3714], ["P", 0.125, 0.125, 0.3239], ["P", 0.375, 0.375, 0.3239], ["P", 0.125, 0.625, 0.3239], ["P", 0.375, 0.875, 0.3239], ["P", 0.625, 0.125, 0.3239], ["P", 0.875, 0.375, 0.3239], ["P", 0.625, 0.625, 0.3239], ["P", 0.875, 0.875, 0.3239], ["In", 0.0, 0.0, 0.2776], ["In", 0.25, 0.25, 0.2776], ["In", 0.0, 0.5, 0.2776], ["In", 0.25, 0.75, 0.2776], ["In", 0.5, 0.0, 0.2776], ["In", 0.75, 0.25, 0.2776], ["In", 0.5, 0.5, 0.2776], ["In", 0.75, 0.75, 0.2776], ["P", 0.125, 0.375, 0.2313], ["P", 0.375, 0.125, 0.2313], ["P", 0.125, 0.875, 0.2313], ["P", 0.375, 0.625, 0.2313], ["P", 0.625, 0.375, 0.2313], ["P", 0.875, 0.125, 0.2313], ["P", 0.625, 0.875, 0.2313], ["P", 0.875, 0.625, 0.2313], ["In", 0.0, 0.25, 0.1851], ["In", 0.25, 0.0, 0.1851], ["In", 0.0, 0.75, 0.1851], ["In", 0.25, 0.5, 0.1851], ["In", 0.5, 0.25, 0.1851], ["In", 0.75, 0.0, 0.1851], ["In", 0.5, 0.75, 0.1851], ["In", 0.75, 0.5, 0.1851], ["P", 0.125, 0.125, 0.1388], ["P", 0.375, 0.375, 0.1388], ["P", 0.125, 0.625, 0.1388], ["P", 0.375, 0.875, 0.1388], ["P", 0.625, 0.125, 0.1388], ["P", 0.875, 0.375, 0.1388], ["P", 0.625, 0.625, 0.1388], ["P", 0.875, 0.875, 0.1388], ["In", 0.0132, 0.9893, 0.0921], ["In", 0.2513, 0.2477, 0.092], ["In", 0.0001, 0.4999, 0.0912], ["In", 0.249, 0.7511, 0.0912], ["In", 0.4998, 0.9999, 0.0923], ["In", 0.7481, 0.2552, 0.0923], ["In", 0.5031, 0.4981, 0.0925], ["In", 0.7519, 0.7509, 0.0942], ["P", 0.1278, 0.373, 0.0449], ["P", 0.3689, 0.1146, 0.045], ["P", 0.1427, 0.8792, 0.0405], ["P", 0.3786, 0.624, 0.0461], ["P", 0.6283, 0.3811, 0.0434], ["P", 0.8836, 0.1241, 0.0526], ["P", 0.6352, 0.8802, 0.0483], ["P", 0.8827, 0.6395, 0.0477], ["In", 0.0215, 0.2169, 0.0055], ["In", 0.2729, 0.9963, 0.9847], ["In", 0.0088, 0.7547, 0.997], ["In", 0.2685, 0.4876, 0.0008], ["In", 0.4996, 0.2394, 0.0047], ["In", 0.7667, 0.004, 0.0039], ["In", 0.5047, 0.759, 0.0065], ["In", 0.7491, 0.5269, 0.003], ["O", 0.0136, 0.6358, 0.541], ["O", 0.2829, 0.5518, 0.7646], ["O", 0.4038, 0.856, 0.4662], ["O", 0.592, 0.6755, 0.4953], ["O", 0.1002, 0.0747, 0.9663], ["Hf", 0.136, 0.4006, 0.8512], ["O", 0.8431, 0.4606, 0.865], ["O", 0.7222, 0.9483, 0.7275], ["O", 0.4103, 0.8756, 0.9692], ["O", 0.0659, 0.0812, 0.8856], ["O", 0.0303, 0.8037, 0.8307], ["O", 0.8374, 0.9396, 0.8795], ["O", 0.9403, 0.1043, 0.531], ["Hf", 0.9484, 0.1645, 0.6726], ["Al", 0.4892, 0.3917, 0.8352], ["O", 0.224, 0.9498, 0.7353], ["O", 0.6047, 0.5765, 0.7124], ["O", 0.784, 0.4968, 0.552], ["O", 0.4497, 0.3597, 0.7805], ["Hf", 0.1114, 0.8672, 0.7757], ["O", 0.2079, 0.2923, 0.8962], ["Al", 0.8736, 0.9362, 0.6083], ["O", 0.7894, 0.5087, 0.6728], ["O", 0.0444, 0.4724, 0.6134], ["Hf", 0.8602, 0.0025, 0.7678], ["Al", 0.6078, 0.0281, 0.7504], ["O", 0.8362, 0.6578, 0.8229], ["O", 0.0134, 0.4027, 0.5088], ["O", 0.5289, 0.9768, 0.5181], ["Hf", 0.3716, 0.3217, 0.9177], ["Hf", 0.6518, 0.6489, 0.817], ["Hf", 0.123, 0.5546, 0.7521], ["O", 0.5452, 0.7141, 0.7743], ["Hf", 0.214, 0.9114, 0.558], ["O", 0.4724, 0.4962, 0.5311], ["O", 0.2933, 0.5079, 0.9317], ["Hf", 0.6807, 0.1892, 0.9316], ["O", 0.9955, 0.2985, 0.8609], ["O", 0.221, 0.5158, 0.5555], ["O", 0.5827, 0.793, 0.6843], ["O", 0.6823, 0.1329, 0.8721], ["Hf", 0.3213, 0.222, 0.8058], ["O", 0.6506, 0.5767, 0.8774], ["Hf", 0.4799, 0.1012, 0.6474], ["O", 0.5737, 0.4503, 0.6346], ["Hf", 0.4455, 0.5498, 0.7521], ["Hf", 0.7986, 0.1595, 0.5682], ["O", 0.9862, 0.6576, 0.666], ["Al", 0.7592, 0.5808, 0.722], ["O", 0.5975, 0.7913, 0.5646], ["O", 0.6571, 0.3223, 0.7084], ["O", 0.8087, 0.7231, 0.5298], ["Al", 0.9577, 0.7586, 0.7099], ["O", 0.5494, 0.9972, 0.6046], ["Al", 0.1611, 0.5826, 0.9253], ["O", 0.4535, 0.2611, 0.6638], ["O", 0.9011, 0.8645, 0.4869], ["O", 0.7705, 0.983, 0.5697], ["O", 0.0642, 0.4941, 0.8998], ["O", 0.8273, 0.7063, 0.9168], ["O", 0.8705, 0.1264, 0.8162], ["O", 0.3312, 0.4138, 0.6091], ["O", 0.1526, 0.9681, 0.6095], ["Al", 0.4527, 0.8666, 0.9151], ["O", 0.827, 0.0958, 0.9442], ["O", 0.2382, 0.8373, 0.8143], ["O", 0.105, 0.1271, 0.6811], ["Hf", 0.928, 0.3926, 0.9168], ["O", 0.2058, 0.6058, 0.646], ["Hf", 0.875, 0.4904, 0.8012], ["Hf", 0.0405, 0.2377, 0.5349], ["Hf", 0.7228, 0.22, 0.8142], ["O", 0.7552, 0.8821, 0.6377], ["O", 0.2234, 0.6664, 0.8848], ["Hf", 0.6855, 0.6356, 0.5524], ["Al", 0.9554, 0.7851, 0.5335], ["O", 0.3597, 0.3419, 0.9805], ["O", 0.2988, 0.0561, 0.5344], ["O", 0.0528, 0.4971, 0.8059], ["O", 0.2935, 0.4586, 0.8457], ["Al", 0.436, 0.4041, 0.6495], ["O", 0.9029, 0.8968, 0.9779], ["Hf", 0.1726, 0.9759, 0.6718], ["Hf", 0.9448, 0.4787, 0.559], ["O", 0.8789, 0.4727, 0.9658], ["O", 0.2976, 0.9059, 0.8996], ["O", 0.7008, 0.6501, 0.6128], ["Hf", 0.8856, 0.7767, 0.865], ["Hf", 0.6609, 0.9618, 0.8644], ["Al", 0.4434, 0.0201, 0.5604], ["O", 0.1499, 0.6277, 0.4773], ["O", 0.692, 0.9979, 0.8018], ["O", 0.0266, 0.2695, 0.9439], ["O", 0.158, 0.227, 0.5767], ["O", 0.8771, 0.1138, 0.724], ["O", 0.3206, 0.3052, 0.5232], ["Al", 0.4993, 0.7911, 0.7306], ["O", 0.4304, 0.6417, 0.6315], ["Al", 0.3219, 0.6902, 0.6636], ["Hf", 0.7141, 0.3578, 0.6542], ["O", 0.9602, 0.8272, 0.5893], ["Hf", 0.092, 0.7543, 0.6305], ["O", 0.9086, 0.0748, 0.6231], ["O", 0.1158, 0.1618, 0.4844], ["Al", 0.1783, 0.6478, 0.5323], ["Hf", 0.9653, 0.4852, 0.6741], ["Hf", 0.6618, 0.7112, 0.9179], ["Hf", 0.035, 0.1529, 0.8298], ["Al", 0.1423, 0.1734, 0.9232], ["O", 0.7074, 0.2218, 0.6175], ["Al", 0.7015, 0.4371, 0.8802], ["O", 0.689, 0.7912, 0.8519], ["O", 0.0249, 0.8717, 0.6748], ["O", 0.317, 0.7095, 0.5161], ["O", 0.4202, 0.2621, 0.8543], ["O", 0.4858, 0.9853, 0.8776], ["O", 0.4101, 0.1508, 0.5895], ["Hf", 0.4633, 0.7957, 0.5218], ["Hf", 0.5085, 0.2701, 0.7273], ["Al", 0.3504, 0.4359, 0.5509], ["O", 0.5578, 0.1015, 0.7028], ["Hf", 0.1721, 0.8198, 0.8702], ["O", 0.7442, 0.3421, 0.9205], ["Hf", 0.9532, 0.9872, 0.9277], ["O", 0.6282, 0.6462, 0.9746], ["Hf", 0.5823, 0.6253, 0.6533], ["O", 0.2376, 0.8118, 0.66], ["O", 0.0407, 0.0223, 0.7885], ["O", 0.4258, 0.4372, 0.704], ["Al", 0.3449, 0.042, 0.8814], ["O", 0.0892, 0.876, 0.5186], ["O", 0.6153, 0.8752, 0.9232], ["O", 0.6359, 0.355, 0.8411], ["O", 0.6414, 0.127, 0.9886], ["O", 0.3482, 0.0259, 0.6749], ["O", 0.1579, 0.2681, 0.8062], ["O", 0.5164, 0.2381, 0.936], ["O", 0.3816, 0.8807, 0.5683], ["O", 0.8228, 0.3352, 0.7901], ["O", 0.2811, 0.0838, 0.8348], ["O", 0.1267, 0.6356, 0.9734], ["O", 0.0302, 0.8379, 0.9091], ["Al", 0.2914, 0.1905, 0.5593], ["O", 0.4785, 0.4429, 0.8929], ["O", 0.7196, 0.5414, 0.7756], ["O", 0.8973, 0.3241, 0.6646], ["Al", 0.1974, 0.4945, 0.6107], ["O", 0.1792, 0.7452, 0.5765], ["O", 0.2965, 0.1206, 0.9269], ["Al", 0.6588, 0.9037, 0.5922], ["O", 0.9159, 0.5418, 0.738], ["O", 0.3928, 0.6938, 0.7139], ["Hf", 0.3846, 0.5791, 0.8779], ["O", 0.0893, 0.7178, 0.7399], ["O", 0.9104, 0.3008, 0.5708], ["O", 0.3717, 0.1546, 0.751], ["O", 0.4911, 0.5475, 0.8206], ["O", 0.4684, 0.7204, 0.8985], ["Al", 0.722, 0.8422, 0.6893], ["O", 0.9372, 0.8602, 0.7523], ["O", 0.4787, 0.9345, 0.7478], ["O", 0.605, 0.1752, 0.7729], ["O", 0.8031, 0.7268, 0.7084], ["O", 0.7111, 0.2039, 0.519], ["Al", 0.3581, 0.015, 0.7317], ["O", 0.1046, 0.4499, 0.7056]]}, "structure_after_r2scan": {"lattice_angstrom": [[11.81, 0.0, 0.0], [0.0, 11.81, 0.0], [0.0, 0.0, 31.908]], "sites_fractional": [["In", 0.999, 0.994, 0.4776], ["In", 0.2361, 0.2358, 0.4618], ["In", 0.0186, 0.5071, 0.4564], ["In", 0.2464, 0.7449, 0.4516], ["In", 0.4857, 0.9897, 0.4562], ["In", 0.7353, 0.2346, 0.4593], ["In", 0.4837, 0.5119, 0.4704], ["In", 0.7621, 0.7688, 0.4618], ["P", 0.1298, 0.3687, 0.413], ["P", 0.3744, 0.1308, 0.4161], ["P", 0.1173, 0.8856, 0.4174], ["P", 0.3781, 0.6137, 0.4124], ["P", 0.6183, 0.3846, 0.423], ["P", 0.8784, 0.1192, 0.4201], ["P", 0.6312, 0.8785, 0.4149], ["P", 0.8713, 0.6226, 0.4176], ["In", 0.9951, 0.2447, 0.3707], ["In", 0.2466, 0.9977, 0.3701], ["In", 0.0004, 0.7524, 0.3715], ["In", 0.2494, 0.4966, 0.368], ["In", 0.5038, 0.2571, 0.3709], ["In", 0.7562, 0.0048, 0.3697], ["In", 0.5013, 0.7493, 0.3709], ["In", 0.7474, 0.4985, 0.371], ["P", 0.125, 0.125, 0.3239], ["P", 0.375, 0.375, 0.3239], ["P", 0.125, 0.625, 0.3239], ["P", 0.375, 0.875, 0.3239], ["P", 0.625, 0.125, 0.3239], ["P", 0.875, 0.375, 0.3239], ["P", 0.625, 0.625, 0.3239], ["P", 0.875, 0.875, 0.3239], ["In", 0.0, 0.0, 0.2776], ["In", 0.25, 0.25, 0.2776], ["In", 0.0, 0.5, 0.2776], ["In", 0.25, 0.75, 0.2776], ["In", 0.5, 0.0, 0.2776], ["In", 0.75, 0.25, 0.2776], ["In", 0.5, 0.5, 0.2776], ["In", 0.75, 0.75, 0.2776], ["P", 0.125, 0.375, 0.2313], ["P", 0.375, 0.125, 0.2313], ["P", 0.125, 0.875, 0.2313], ["P", 0.375, 0.625, 0.2313], ["P", 0.625, 0.375, 0.2313], ["P", 0.875, 0.125, 0.2313], ["P", 0.625, 0.875, 0.2313], ["P", 0.875, 0.625, 0.2313], ["In", 0.0, 0.25, 0.1851], ["In", 0.25, 0.0, 0.1851], ["In", 0.0, 0.75, 0.1851], ["In", 0.25, 0.5, 0.1851], ["In", 0.5, 0.25, 0.1851], ["In", 0.75, 0.0, 0.1851], ["In", 0.5, 0.75, 0.1851], ["In", 0.75, 0.5, 0.1851], ["P", 0.125, 0.125, 0.1388], ["P", 0.375, 0.375, 0.1388], ["P", 0.125, 0.625, 0.1388], ["P", 0.375, 0.875, 0.1388], ["P", 0.625, 0.125, 0.1388], ["P", 0.875, 0.375, 0.1388], ["P", 0.625, 0.625, 0.1388], ["P", 0.875, 0.875, 0.1388], ["In", 0.0102, 0.9914, 0.092], ["In", 0.2484, 0.2495, 0.0918], ["In", 0.9977, 0.5008, 0.0913], ["In", 0.2458, 0.753, 0.0912], ["In", 0.4961, 0.0024, 0.0923], ["In", 0.7449, 0.2571, 0.0925], ["In", 0.4997, 0.5007, 0.0927], ["In", 0.749, 0.7527, 0.0943], ["P", 0.1205, 0.3712, 0.0445], ["P", 0.3593, 0.111, 0.0451], ["P", 0.1341, 0.8768, 0.0403], ["P", 0.3707, 0.6221, 0.0461], ["P", 0.6207, 0.3802, 0.0441], ["P", 0.8753, 0.1219, 0.0531], ["P", 0.6274, 0.8786, 0.0485], ["P", 0.8763, 0.6377, 0.0481], ["In", 0.0108, 0.215, 0.0057], ["In", 0.2584, 0.9941, 0.985], ["In", 0.9966, 0.754, 0.9969], ["In", 0.2595, 0.4863, 0.0006], ["In", 0.4889, 0.2393, 0.0061], ["In", 0.7556, 0.0036, 0.0046], ["In", 0.4936, 0.76, 0.0071], ["In", 0.7385, 0.5272, 0.0044], ["O", 0.989, 0.626, 0.5351], ["O", 0.2544, 0.5387, 0.7636], ["O", 0.401, 0.838, 0.4648], ["O", 0.5509, 0.6521, 0.504], ["O", 0.0863, 0.0716, 0.9663], ["Hf", 0.1139, 0.3948, 0.8511], ["O", 0.8212, 0.4547, 0.8656], ["O", 0.6961, 0.9448, 0.7278], ["O", 0.3958, 0.8738, 0.97], ["O", 0.0453, 0.0765, 0.8853], ["O", 0.0102, 0.7925, 0.832], ["O", 0.8189, 0.9337, 0.8793], ["O", 0.9143, 0.0986, 0.5287], ["Hf", 0.9275, 0.1605, 0.6707], ["Al", 0.4666, 0.3849, 0.836], ["O", 0.1953, 0.9442, 0.7361], ["O", 0.5757, 0.5698, 0.7145], ["O", 0.7633, 0.4957, 0.555], ["O", 0.4276, 0.3545, 0.7811], ["Hf", 0.0859, 0.8589, 0.7766], ["O", 0.1879, 0.288, 0.8969], ["Al", 0.8505, 0.9292, 0.6086], ["O", 0.7581, 0.5034, 0.6736], ["O", 0.0153, 0.4731, 0.6133], ["Hf", 0.8354, 0.9977, 0.7671], ["Al", 0.5807, 0.0229, 0.7508], ["O", 0.8123, 0.6507, 0.8232], ["O", 0.9882, 0.3915, 0.5066], ["O", 0.4993, 0.9691, 0.5199], ["Hf", 0.3534, 0.3085, 0.9186], ["Hf", 0.6278, 0.6434, 0.8181], ["Hf", 0.0948, 0.5445, 0.7515], ["O", 0.5237, 0.7121, 0.7764], ["Hf", 0.1987, 0.8772, 0.5589], ["O", 0.4264, 0.4629, 0.5266], ["O", 0.273, 0.5041, 0.9327], ["Hf", 0.6635, 0.1853, 0.9326], ["O", 0.9731, 0.2919, 0.862], ["O", 0.1882, 0.503, 0.5556], ["O", 0.5553, 0.7862, 0.6857], ["O", 0.6638, 0.1267, 0.8732], ["Hf", 0.2983, 0.2154, 0.806], ["O", 0.6281, 0.5695, 0.8787], ["Hf", 0.4504, 0.0948, 0.6483], ["O", 0.5453, 0.4432, 0.6353], ["Hf", 0.4192, 0.5399, 0.7533], ["Hf", 0.7743, 0.1534, 0.5667], ["O", 0.9566, 0.6526, 0.6683], ["Al", 0.7308, 0.5741, 0.7235], ["O", 0.5835, 0.7932, 0.5636], ["O", 0.6309, 0.3122, 0.7072], ["O", 0.7884, 0.7176, 0.5257], ["Al", 0.9287, 0.7523, 0.7121], ["O", 0.5266, 0.9953, 0.6059], ["Al", 0.1412, 0.5778, 0.9257], ["O", 0.4252, 0.2548, 0.6634], ["O", 0.8841, 0.8659, 0.4877], ["O", 0.7479, 0.9782, 0.57], ["O", 0.0443, 0.4894, 0.8999], ["O", 0.808, 0.7002, 0.9169], ["O", 0.8454, 0.1217, 0.8151], ["O", 0.2988, 0.4058, 0.6102], ["O", 0.1276, 0.9329, 0.6107], ["Al", 0.4345, 0.8609, 0.9158], ["O", 0.8075, 0.0869, 0.9439], ["O", 0.2153, 0.834, 0.8149], ["O", 0.0839, 0.1215, 0.6782], ["Hf", 0.9085, 0.3886, 0.9174], ["O", 0.178, 0.593, 0.6516], ["Hf", 0.8496, 0.4828, 0.8015], ["Hf", 0.0167, 0.2277, 0.5335], ["Hf", 0.6961, 0.2125, 0.8146], ["O", 0.7309, 0.8794, 0.6389], ["O", 0.2039, 0.6611, 0.885], ["Hf", 0.6673, 0.6369, 0.553], ["Al", 0.9344, 0.7782, 0.5331], ["O", 0.3493, 0.3394, 0.9809], ["O", 0.2686, 0.0297, 0.5366], ["O", 0.0276, 0.4882, 0.8058], ["O", 0.2702, 0.4542, 0.8462], ["Al", 0.4064, 0.3986, 0.6497], ["O", 0.8909, 0.8948, 0.9792], ["Hf", 0.1465, 0.9672, 0.6721], ["Hf", 0.9226, 0.4694, 0.5577], ["O", 0.8653, 0.466, 0.9676], ["O", 0.2781, 0.9004, 0.9009], ["O", 0.6704, 0.649, 0.6139], ["Hf", 0.8634, 0.7696, 0.8647], ["Hf", 0.6419, 0.9561, 0.8649], ["Al", 0.4155, 0.0076, 0.5633], ["O", 0.1462, 0.6091, 0.4763], ["O", 0.6662, 0.9938, 0.8025], ["O", 0.0066, 0.264, 0.9438], ["O", 0.1198, 0.1997, 0.5793], ["O", 0.8614, 0.1042, 0.7222], ["O", 0.2752, 0.2813, 0.5259], ["Al", 0.4737, 0.7847, 0.7326], ["O", 0.4008, 0.6296, 0.6352], ["Al", 0.2936, 0.6787, 0.6679], ["Hf", 0.6876, 0.351, 0.6533], ["O", 0.9312, 0.8153, 0.5895], ["Hf", 0.0648, 0.7474, 0.6335], ["O", 0.8868, 0.0681, 0.6225], ["O", 0.0984, 0.1485, 0.4845], ["Al", 0.1501, 0.6362, 0.5316], ["Hf", 0.9344, 0.4797, 0.6744], ["Hf", 0.6421, 0.7052, 0.9185], ["Hf", 0.0091, 0.1478, 0.8295], ["Al", 0.1221, 0.1686, 0.9223], ["O", 0.6828, 0.2173, 0.6155], ["Al", 0.6802, 0.4306, 0.881], ["O", 0.6693, 0.7856, 0.8528], ["O", 0.9962, 0.8665, 0.6777], ["O", 0.2779, 0.7297, 0.5195], ["O", 0.3984, 0.2551, 0.8543], ["O", 0.4665, 0.9776, 0.8779], ["O", 0.3723, 0.1356, 0.5912], ["Hf", 0.4455, 0.7899, 0.5233], ["Hf", 0.4819, 0.2639, 0.7267], ["Al", 0.3098, 0.4126, 0.5513], ["O", 0.5297, 0.0948, 0.7032], ["Hf", 0.1523, 0.814, 0.8708], ["O", 0.7237, 0.3389, 0.9223], ["Hf", 0.9358, 0.9816, 0.9275], ["O", 0.6154, 0.6444, 0.9759], ["Hf", 0.5551, 0.6161, 0.6548], ["O", 0.21, 0.7993, 0.6648], ["O", 0.0158, 0.0136, 0.7901], ["O", 0.3995, 0.428, 0.7048], ["Al", 0.3262, 0.0349, 0.8812], ["O", 0.0698, 0.8576, 0.5196], ["O", 0.5972, 0.8699, 0.9244], ["O", 0.6132, 0.3484, 0.8424], ["O", 0.6333, 0.1324, 0.9916], ["O", 0.3204, 0.0173, 0.6759], ["O", 0.1346, 0.2603, 0.8071], ["O", 0.498, 0.2248, 0.9364], ["O", 0.3671, 0.8657, 0.5737], ["O", 0.797, 0.3278, 0.7908], ["O", 0.263, 0.0764, 0.8347], ["O", 0.1104, 0.6328, 0.9737], ["O", 0.0121, 0.8324, 0.9102], ["Al", 0.2514, 0.1637, 0.5607], ["O", 0.4551, 0.4336, 0.8935], ["O", 0.6924, 0.5331, 0.7772], ["O", 0.8691, 0.319, 0.6629], ["Al", 0.1691, 0.4934, 0.6118], ["O", 0.1474, 0.7162, 0.5804], ["O", 0.2797, 0.1173, 0.9261], ["Al", 0.6364, 0.9032, 0.5939], ["O", 0.8858, 0.5351, 0.7385], ["O", 0.3667, 0.6865, 0.7174], ["Hf", 0.3632, 0.5717, 0.8792], ["O", 0.0606, 0.7091, 0.7418], ["O", 0.8871, 0.2941, 0.5691], ["O", 0.345, 0.1486, 0.751], ["O", 0.4669, 0.5412, 0.8215], ["O", 0.4495, 0.7139, 0.9], ["Al", 0.6945, 0.8367, 0.69], ["O", 0.9083, 0.8517, 0.7552], ["O", 0.4516, 0.9291, 0.7489], ["O", 0.5782, 0.1694, 0.7731], ["O", 0.7739, 0.7212, 0.7103], ["O", 0.6866, 0.1954, 0.5172], ["Al", 0.3302, 0.0081, 0.7324], ["O", 0.0684, 0.4354, 0.7069]]}, "definitions": "The barrier for holes is the channel's valence edge less the insulator's, and that for electrons is the insulator's conduction edge less the channel's. By our own rule, the glass's valence edge passes over one filled level for every 20 anions, which in oxides usually puts it 0.2 to 0.7 eV under the highest, and with nitrogen can put it further. Its conduction edge passes over up to as many empty levels that are spread over fewer than ten atoms.", "run_times": ["r²SCAN and HSE06 on the channel's crystal in our DFT code (8 atoms): 28 s on 16 vCPUs (AMD EPYC).", "melt, quench and vibrations of the glass with PET-MAD, 6 runs (112 atoms): 1,629 to 2,533 s each on 4 vCPUs (AMD EPYC).", "r²SCAN relaxation of the glass in our DFT code, 6 runs (112 atoms): 223 to 724 s each on 16 vCPUs (AMD EPYC, Intel Xeon).", "levels of the glass in our DFT code, once with HSE06 and twice with dielectric-dependent PBE0, 6 runs (112 atoms): 414 to 774 s each on 16 vCPUs (AMD EPYC, Intel Xeon).", "melt and quench of the insulator on the channel with PET-MAD, 10 runs (254 atoms): 1,169 to 1,698 s each on 16 vCPUs (AMD EPYC).", "r²SCAN relaxation of the stack in our DFT code, 10 runs (254 atoms): 246 to 497 s each on 16 vCPUs (AMD EPYC, Intel Xeon)."]}